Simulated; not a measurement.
{"formula": "Sn3Se2S2", "space_group": "C2/m", "property": "quasiparticle band gap", "method": {"name": "G₀W₀ from r²SCAN, without phonons or spin–orbit coupling, but for the values that name the coupling", "program": "dft", "known_error": "In our tests on 16 semiconductors with heavy atoms, none an oxide, G₀W₀ from r²SCAN missed the measured band gap by 0.2 eV on average without spin–orbit coupling, and by 0.13 with it."}, "notes": ["For the gap with spin–orbit coupling, each band edge is moved as the coupling moves it in r²SCAN.", "The DFT code gives the quasiparticle levels, and our own scripts extrapolate them in plane waves and k-points and interpolate them onto a denser mesh of k-points.", "Coordinates of k are in the reciprocal axes of the conventional cell."], "values": {"band_gap_eV": 1.2, "gap_type": "indirect", "valence_top_at": "near k = (0.97, 0.07, −0.5)", "conduction_bottom_at": "Γ", "least_direct_gap_eV": 1.58, "least_direct_gap_at": "Γ", "numerical_error_eV": 0.06, "quasiparticle_weight_at_valence_top": 0.76, "quasiparticle_weight_at_conduction_bottom": 0.78, "gap_between_the_same_states_in_r²SCAN_eV": 0.62, "gap_between_the_same_states_with_bare_exchange_eV": 5.5, "band_gap_with_spin_orbit_eV": 1.19, "least_direct_gap_with_spin_orbit_eV": 1.56}, "structure": {"cell": {"a": 12.36, "b": 3.861, "c": 9.126, "beta": 116.39}, "sites": [["Sn", "2a", 0, 0, 0], ["Sn", "4i", 0.206, 0, 0.7266], ["Se", "4i", 0.1508, 0, 0.3156], ["S", "4i", 0.3713, 0, 0.0372]], "relaxed_in": "r²SCAN+rVV10", "starting_structure": "a calculated one from the Alexandria database"}, "ground_state": {"method": "r²SCAN+rVV10", "program": "dft", "energy_above_hull_meV_per_atom": 44, "band_gap_eV": 0.6, "band_gap_with_spin_orbit_eV": 0.59, "magnetic_order": "none"}, "notes_on_the_results": {"notes": ["G₀W₀ starts from r²SCAN without rVV10, whose gap on this structure is 0.62 eV.", "On 40 k-points, with the screening and the empty bands cut off at 100 eV, G₀W₀'s gap is an unconverged 1.17 eV. Extrapolating the mesh, from 16 and 40 points, changes that by 0.00 eV. Extrapolating the basis, by runs with harder PAW files and cutoffs of up to 260 eV on a coarser mesh, and by a remainder that is fitted to higher cutoffs in small cells, changes it by +0.03 eV. An edge lies between the mesh's points, where the correction is interpolated. The numerical error is about ±0.06 eV, mostly from the basis.", "Spin–orbit coupling changes r²SCAN's gap by under 0.02 eV.", "The remaining notes are on the crystal's structure and ground state.", "The crystal's relaxation began in space group P-1 with 7 atoms in the primitive cell, and ended within 0.03 Å of the higher symmetry of space group C2/m."]}, "run_times": {"this_property": ["G₀W₀@r²SCAN quasiparticle energies with their ground state, 4 runs (7 atoms): from 11 s (4 k-points, 486 bands, 100 eV screening cutoff) to 37 s (4 k-points, 994 bands, 165 eV screening cutoff) on 4 vCPUs (Intel Xeon), summing to 93 s.", "G₀W₀@r²SCAN quasiparticle energies with their ground state, 2 runs (7 atoms): 24 s (40 k-points, 486 bands, 100 eV screening cutoff) and 34 s (4 k-points, 1,912 bands, 260 eV screening cutoff) on 16 vCPUs (Intel Xeon).", "r²SCAN+rVV10 single point with band energies, 2 runs (7 atoms, 120 k-points): 13 s (bands at 3 k-points) and 19 s (bands at 24 k-points) on 4 vCPUs (Intel Xeon).", "r²SCAN single point (7 atoms, 60 k-points): 9 s on 4 vCPUs (AMD EPYC).", "r²SCAN single point (7 atoms, 240 k-points): 9 s on 16 vCPUs (AMD EPYC).", "r²SCAN single point with band energies (7 atoms, 120 k-points, bands at 365 k-points): 13 s on 16 vCPUs (AMD EPYC).", "r²SCAN single point with band energies (7 atoms, 120 k-points, bands at 45 k-points): 15 s on 4 vCPUs (AMD EPYC).", "r²SCAN+SOC single point with band energies (7 atoms, 100 k-points, with a search for the band edges over many further k-points): 43 s on 16 vCPUs (Intel Xeon).", "r²SCAN single point with band energies (7 atoms, 120 k-points, bands at 3 k-points): 20 s on 4 vCPUs (Intel Xeon).", "Together these used 44 vCPU-minutes."]}}